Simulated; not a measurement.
{"formula": "CaSn2P2", "space_group": "R-3m", "property": "Bader charges", "method": {"name": "r²SCAN+rVV10, with Bader's analysis of the density", "program": "our DFT code", "known_error": "In our tests on over 100 crystals, our DFT code's and VASP's mean charges of an element differed by 0.01 e in the median, and by about 0.3 e at most, in perchlorates, where our DFT code's match a calculation with all the electrons."}, "notes": ["A Bader charge is not an oxidation state: in a salt it's usually smaller, and in an alloy it also counts how the atoms share the space.", "Our own script averages the atoms' charges, and gives any maximum of the density on a bond between two like atoms of a non-metal or metalloid to those atoms.", "Electrons between the atoms, as in an electride, count as an atom's unless the density has a maximum there.", "The values leave out spin–orbit coupling."], "values": {"mean_charges_e": {"Ca": 1.43, "Sn": 0.63, "P": -1.35}, "mean_basin_volumes_Å3": {"Ca": 13.9, "Sn": 24.0, "P": 29.6}}, "structure": {"cell": {"a": 4.042, "c": 25.676}, "sites": [["Ca", "3a", 0, 0, 0], ["Sn", "6c", 0, 0, 0.212], ["P", "6c", 0, 0, 0.4027]], "relaxed_in": "r²SCAN+rVV10", "starting_structure": "a calculated one from the Alexandria database"}, "ground_state": {"method": "r²SCAN+rVV10", "program": "our DFT code", "energy_above_hull_meV_per_atom": 0, "magnetic_order": "none"}, "run_times": {"this_property": ["Our DFT code, r²SCAN+rVV10 single point with Bader charges (5 atoms, 800 k-points): 15 s on 4 vCPUs (AMD EPYC)."]}}